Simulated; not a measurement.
{"formula": "La3CuO6", "space_group": "P2/m", "property": "surface energy and band edges", "of": {"face": "(0 0 1)", "termination": "half a plane of LaO2, with La at 1.87 Å beneath it as cut"}, "method": {"name": "r²SCAN on a slab, with HSE06 for the band edges that are marked so", "program": "dft", "known_error": "In our tests on ten faces, ionisation energies were on average 0.4 eV off in HSE06 and 0.8 in r²SCAN, and up to 1.1 and 1.7 too low (MgO), and seven faces' affinities 0.3 and 0.4 eV off on average, and up to 0.9 and 1.2; the surface energy is untested."}, "notes": ["The cut leaves half of one plane on each side, and a face that ends in a whole plane can have very different values.", "The cut breaks 17.9 La–O (2.32 to 2.65 Å) bonds per nm², for the two new faces together.", "The slab is bare and stoichiometric. A learned potential (PET-OMat) chose its cut and starting positions, from which r²SCAN relaxed it, with its middle held. A reconstruction may have been missed.", "The remaining notes are on the crystal's structure and ground state.", "In our tests on oxides and fluorides of Cu or Ag that is beyond divalent, the gap in r²SCAN was typically 45 to 65% narrower than HSE06's, which may itself be too wide."], "structure": {"cell": {"a": 3.983, "b": 5.605, "c": 6.849, "beta": 103.64}, "sites": [["La", "1a", 0, 0, 0], ["La", "2n", 0.3857, 0.5, 0.7191], ["Cu", "1c", 0, 0, 0.5], ["O", "2j", 0.5, 0.2546, 0], ["O", "4o", 0.1296, 0.237, 0.3439]], "relaxed_in": "r²SCAN", "starting_structure": "a calculated one, made by putting other elements into a structure from the Materials Project or the Crystallography Open Database and relaxing it with the learned potential PET-OMat", "slab": {"atoms": 60, "thickness_A": 20.0, "surface_cell": {"a": 3.98, "b": 11.21, "gamma": 90.0}}}, "values": {"surface_energy_J_per_m2": 0.99, "ionisation_energy_eV": 5.28, "electron_affinity_eV": 4.16, "ionisation_energy_hse06_eV": 6.07, "electron_affinity_hse06_eV": 3.74, "gap_at_face_eV": 1.13, "tensile_surface_stress_averaged_over_directions_N_per_m": 2.3, "outer_atoms_move_out_from_slab_middle_A": {"O": -0.15, "La": -0.28}}, "ground_state": {"method": "r²SCAN", "program": "dft", "energy_above_hull_meV_per_atom": 2, "magnetic_order": "none"}, "notes_on_the_results": {"notes": ["The remaining notes are on the crystal's structure and ground state.", "The crystal's relaxation began in space group P-1 with 10 atoms in the primitive cell, and ended within 0.03 Å of the higher symmetry of space group P2/m."]}, "run_times": {"this_property": ["The learned potential PET-OMat, first guess at the structure, which DFT may not use (10 atoms): 8 s on 4 vCPUs (Intel Xeon).", "The learned potential PET-OMat, screening and relaxations of candidate slabs, 3 runs (at most 128 atoms): from 80 s (1 face) to 5.7 min (13 faces) on 16 vCPUs (AMD EPYC), summing to 8.4 min.", "r²SCAN relaxation in a fixed cell, 6 runs (cell with vacuum): from 18 s (40 atoms, 9 k-points, 6 steps) to 54 s (60 atoms, 12 k-points, 6 steps) on 16 vCPUs (AMD EPYC), summing to 3.1 min.", "r²SCAN single point, 7 runs (cell with vacuum): from 15 s (40 atoms, 9 k-points) to 52 s (60 atoms, 24 k-points) on 16 vCPUs (AMD EPYC), summing to 3.2 min.", "r²SCAN single point, 5 runs: from 8 s (10 atoms, 72 k-points) to 45 s (40 atoms, 8 k-points, cell with vacuum) on 4 vCPUs (AMD EPYC), summing to 1.9 min.", "r²SCAN single point with band energies, 3 runs (60 atoms, cell with vacuum): from 49 s (9 k-points, bands at 20 k-points) to 88 s (24 k-points, bands at 26 k-points) on 16 vCPUs (AMD EPYC), summing to 3.2 min.", "r²SCAN single point with band energies, 2 runs (10 atoms, bands at 1 k-point): 6 s (54 k-points) and 9 s (96 k-points) on 4 vCPUs (AMD EPYC).", "HSE06 single point with band energies (10 atoms, 96 k-points, bands at 4 k-points): 26 s on 16 vCPUs (AMD EPYC).", "HSE06 single point, 3 runs (40 atoms, cell with vacuum): from 15 min (4 k-points) to 79 min (10 k-points) on 16 vCPUs (AMD EPYC), summing to 2.5 h.", "Together these used 45 vCPU-hours.", "These runs were for 3 cuts of its faces together."]}}